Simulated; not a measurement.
{"formula": "Li2IrF6", "space_group": "P4_2/mnm", "property": "magnetic ordering temperature, exchange couplings and magnons", "method": {"name": "r²SCAN fit to collinear orders' energies, with a classical Monte Carlo", "program": "The DFT code and UppASD 6.0.2", "known_error": "On insulators in our tests, it came within a quarter of the measured ordering temperature for 8 of 17, and was mostly too high."}, "notes": ["These values belong to the calculated collinear order, which may well not be the real one, and another order would have others.", "The couplings are from the energies of collinear orders, with the relaxed crystal held. 13 runs were made, in cells of up to 36 atoms. The k-meshes have 50 to 100 points.", "The model leaves out anisotropy, which can hold a collinear order against a small gain.", "The Curie–Weiss temperature is much rougher than an ordering temperature, and can have the wrong sign where couplings compete.", "A coupling's neighbours are the number of such pairs that an atom of its first site has, on average.", "With the same couplings, quantum spins S would have mean-field and Curie–Weiss temperatures (S + 1)/S times as large as these classical ones.", "The values leave out spin–orbit coupling.", "The remaining notes are on the crystal's structure and ground state.", "The magnetic orders were compared without spin–orbit coupling, which is strong on Ir, and can change which is lowest.", "r²SCAN can choose the wrong magnetic order, or give one to a crystal that really has none."], "caution": "The crystal's structure or ground state is in some doubt; see the notes after the results.", "structure": {"cell": {"a": 4.616, "c": 9.155}, "sites": [["Li", "4e", 0, 0, 0.3335], ["Ir", "2a", 0, 0, 0], ["F", "4f", 0.2951, 0.2951, 0], ["F", "8j", 0.3044, 0.3044, 0.338]], "relaxed_in": "r²SCAN", "starting_structure": "a calculated one from the Alexandria database"}, "values": {"curie_temperature_K": null, "mean_field_temperature_K": null, "curie_weiss_temperature_K": 0.43, "model_keeps_the_order": false, "magnon_bandwidth_meV": null, "mean_spins_with_what_they_induce_μB": {"Ir": 1.0}, "chief_couplings": [{"pair": "Ir–Ir", "distance_Å": 4.62, "neighbours": 4, "J_meV": 0.07}, {"pair": "Ir–Ir", "distance_Å": 5.62, "neighbours": 8, "J_meV": -0.01}, {"pair": "Ir–Ir", "distance_Å": 6.53, "neighbours": 2, "J_meV": -0.06}, {"pair": "Ir–Ir", "distance_Å": 9.15, "neighbours": 2, "J_meV": 0.0}]}, "ground_state": {"method": "r²SCAN", "program": "dft", "energy_above_hull_meV_per_atom": 0, "magnetic_order": "ferromagnetic", "kind_of_order_is_decided_in_this_method": false}, "notes_on_the_results": {"notes": ["They are fitted to E = −Σ J e·e over pairs of unit vectors, so a positive J favours parallel spins. There are 4 couplings, out to 9.2 Å, which take in those of longer bonds. The fit has no separate term for 2 bonds within that reach, the shortest at 6.53 Å, so their couplings are either missing or taken in by others. The fit misses the energies by 0.00 meV per spin, where those energies span 0.30 meV per spin.", "All of one atom's couplings add up to: Ir +0.11 meV.", "Cooled in UppASD, the model ends in another collinear order, 0.05 meV per spin below this order. That gain is 46.0% of the cooled state's energy. In that state the Ir–Ir pairs at 5.62 Å that are parallel in this order have a mean cosine of −1.00.", "In a classical Monte Carlo (UppASD) the cooled state orders at 0.33 K, against 0.79 K in mean field. Since that state isn't the collinear order that was calculated, neither of its temperatures is given as a value.", "The remaining notes are on the crystal's structure and ground state.", "The magnetic order is undecided, since the lowest states are too close to rank with confidence.", "Without a U, the gap in r²SCAN of a compound with moments on an open d shell can be several times too narrow."]}, "run_times": {"this_property": ["r²SCAN single point, 11 runs (36 atoms, spin-polarised): from 5 s (75 k-points) to 26 s (64 k-points) on 16 vCPUs, summing to 2.0 min.", "r²SCAN single point, 2 runs (18 atoms, 100 k-points, spin-polarised): 22 to 29 s each on 4 vCPUs (Intel Xeon).", "UppASD, classical Heisenberg Monte Carlo temperature scan with the model's ground state (2 spins and 16 couplings per cell, supercells of some thousands of spins): 32 s on 16 vCPUs (AMD EPYC).", "Together these used 44 vCPU-minutes."]}}